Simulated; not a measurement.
{"formula": "La2Ge3Si", "space_group": "Pmm2", "property": "plasma frequency and Fermi velocity", "method": {"name": "r²SCAN", "program": "The DFT code and BoltzTraP2 26.3.1", "known_error": "In our tests on 28 metals, its plasma frequencies missed the measured ones by 13% in the median and were mostly too high, most of all in the magnets Fe and FeSn, at 1.7 and 2.6 times the measured."}, "notes": ["BoltzTraP2 interpolated the bands from 1650 irreducible k-points. The sums over the Fermi surface are at 300 K, without spin–orbit coupling. The plasma frequency is Drude's, unscreened. All electrons are taken to have one mean free path λ, which isn't calculated. Correlations that make electrons heavier are left out."], "caution": "The crystal's structure or ground state is in some doubt; see the notes after the results.", "values": {"plasma_frequency_eV": 4.67, "rms_fermi_velocity_1e5_m_per_s": 6.02, "resistivity_times_mean_free_path_1e-16_ohm_m2": 15.0, "lowest_plasma_frequency_eV": 3.29, "highest_plasma_frequency_eV": 5.89, "resistivity_times_mean_free_path_along_best_axis_1e-16_ohm_m2": 10.5, "resistivity_times_mean_free_path_along_worst_axis_1e-16_ohm_m2": 25.1}, "structure": {"cell": {"a": 4.083, "b": 4.346, "c": 7.988}, "sites": [["La", "1a", 0, 0, 0], ["La", "1c", 0.5, 0, 0.4909], ["Ge", "1b", 0, 0.5, 0.321], ["Ge", "1b", 0, 0.5, 0.6572], ["Ge", "1d", 0.5, 0.5, 0.8432], ["Si", "1d", 0.5, 0.5, 0.1557]], "relaxed_in": "r²SCAN", "starting_structure": "a calculated one from the Alexandria database"}, "ground_state": {"method": "r²SCAN", "program": "dft", "energy_above_hull_meV_per_atom": 64, "magnetic_order": "none"}, "notes_on_the_results": {"notes": ["The plasma frequency is 5.89 eV along c, 4.47 along a and 3.29 along b, with a root mean square of 4.67. On their own k-mesh, these sums have 0.55 states per eV and atom at the Fermi level.", "The resistivity times λ is 10.5 × 10⁻¹⁶ Ω m² along c, 15.2 along a and 25.1 along b, with a harmonic mean of 15.0.", "The remaining notes are on the crystal's structure and ground state.", "Another structure of this formula, one from OQMD in space group Imm2, lies 34 meV per atom below the crystal."]}, "run_times": {"this_property": ["r²SCAN single point with band energies (6 atoms, 320 k-points, bands at 105 k-points): 21 s on 4 vCPUs (Intel Xeon).", "r²SCAN single point with band energies, 6 runs (6 atoms, 320 k-points): from 8 s (bands at 252 k-points) to 55 s (bands at 1,650 k-points) on 16 vCPUs, summing to 2.0 min.", "BoltzTraP2, band interpolation and Boltzmann transport, 4 runs (6 atoms): from 5 s (5 bands, 105 irreducible k-points) to 16 s (6 bands, 1,650 irreducible k-points) on 4 vCPUs (AMD EPYC), summing to 36 s.", "Together these used 36 vCPU-minutes."]}}